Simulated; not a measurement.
{"formula": "La3Ni4Si2", "space_group": "C2/m", "property": "electric field gradients and quadrupole couplings", "method": {"name": "r²SCAN", "program": "our DFT code", "known_error": "In our tests on 74 crystals, 83 quadrupole couplings of various elements lay typically 10% from the measured ones, and within 25% four times in five, though small ones can be far off."}, "notes": ["The gradients are for atoms at rest. Vzz is the tensor's principal value of largest size. A coupling is the size of eQVzz/h, for the isotope's tabulated quadrupole moment Q (Stone, IAEA, INDC(NDS)-0833, 2021). A site's number counts its element's sites in the structure's order."], "caution": "Some of these results are doubtful; see the notes after them.", "values": {"sites": {"La1": {"Vzz_1e21_V_per_m2": 10.1, "asymmetry": 0.94, "Vzz_axis": "at 65° to its shortest bond (to Ni)", "isotope": "139La", "quadrupole_coupling_size_MHz": 50.5, "highest_NQR_line_MHz": 9.79}, "La2": {"Vzz_1e21_V_per_m2": -13.6, "asymmetry": 0.62, "Vzz_axis": "towards a neighbouring Ni", "isotope": "139La", "quadrupole_coupling_size_MHz": 67.7, "highest_NQR_line_MHz": 13.9}, "Ni1": {"Vzz_1e21_V_per_m2": 3.47, "asymmetry": 0.71, "isotope": "61Ni", "quadrupole_coupling_size_MHz": 13.6, "highest_NQR_line_MHz": 7.36}, "Ni2": {"Vzz_1e21_V_per_m2": 6.83, "asymmetry": 0.49, "isotope": "61Ni", "quadrupole_coupling_size_MHz": 26.8, "highest_NQR_line_MHz": 13.9}, "Si": {"Vzz_1e21_V_per_m2": 1.08, "asymmetry": 0.51}}}, "structure": {"cell": {"a": 11.318, "b": 4.048, "c": 8.342, "beta": 112.25}, "sites": [["La", "2a", 0, 0, 0], ["La", "4i", 0.3737, 0, 0.3046], ["Ni", "4i", 0.1696, 0, 0.4386], ["Ni", "4i", 0.2782, 0, 0.9347], ["Si", "4i", 0.3453, 0, 0.6963]], "relaxed_in": "r²SCAN", "starting_structure": "a calculated one from the Alexandria database"}, "ground_state": {"method": "r²SCAN", "program": "our DFT code", "energy_above_hull_meV_per_atom": 37, "magnetic_order": "none"}, "notes_on_the_results": {"notes": ["The gradient at Ni1 and Ni2 is less sure than the known error says. In our repeats of gradients over 0.3 × 10²¹ V/m² that passed our other checks, our DFT code's and VASP's sizes differed by over a quarter at 17 of 48 sites of Ni and 12 of 44 of Ir, against 4% of all others.", "At Ni1, Ni2 and Si, a coarser mesh of k-points may change the gradient by up to a quarter, or by 0.04 × 10²¹ V/m² where it is small.", "Where the asymmetry is near 1, Vzz's sign and axis say little."]}, "run_times": {"this_property": ["Our DFT code, r²SCAN single point with electric field gradients, 2 runs (9 atoms): 28 s (1,152 k-points) and 53 s (2,304 k-points) on 16 vCPUs (AMD EPYC)."]}}